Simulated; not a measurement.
{"formula": "Ba2CuTeO6", "space_group": "C2/m", "property": "the optical frequencies, with the atoms that move in each", "method": {"name": "lattice dynamics at Γ, starting from the crystal as relaxed in vdW-DF-cx", "program": "VASP 6.6.1", "run_in": "vdW-DF-cx", "as_run": ["VASP calculated the vibrations at Γ from displacements in vdW-DF-cx, for the relaxed crystal, in its magnetic order and averaged over that order's domains."], "in_general": "The harmonic frequencies at the zone centre of the primitive cell are calculated in the ground state's own method and magnetic order, for a metal or an insulator. They leave out the longitudinal shift, anharmonicity and the rest of the zone, so they can't show that a crystal is stable. Against 15 or more crystals' measurements, r²SCAN's and HSE06's highest frequency was typically 2 or 3% off, more if soft. Our DFT code gives the force constants, or VASP the forces on displaced atoms, from which our own scripts take them. The scripts impose the crystal's symmetry and the acoustic sum rule, and find the modes."}, "structure": {"cell": {"a": 10.2, "b": 5.694, "c": 10.211, "beta": 108.19}, "sites": [["Ba", "4i", 0.1306, 0, 0.3718], ["Ba", "4i", 0.2775, 0, 0.8514], ["Cu", "4i", 0.4129, 0, 0.2168], ["Te", "2a", 0, 0, 0], ["Te", "2d", 0, 0.5, 0.5], ["O", "4i", 0.1977, 0, 0.0943], ["O", "4i", 0.3598, 0, 0.5909], ["O", "8j", 0.0193, 0.2422, 0.8703], ["O", "8j", 0.1048, 0.2683, 0.635]], "relaxed_in": "vdW-DF-cx", "starting_structure": "a calculated one from the Open Quantum Materials Database"}, "values": {"lowest_optical_vibration_at_Γ_in_cm⁻¹": 36, "highest_vibration_at_Γ_without_the_longitudinal_shift_in_cm⁻¹": 654}, "notes_on_the_results": {"notes": ["VASP calculated the vibrations at Γ from displacements in vdW-DF-cx, for the relaxed crystal, in its magnetic order and averaged over that order's domains.", "Optical vibrations at Γ in cm⁻¹, each with the element that has the largest share of its kinetic energy: 36 (56% O), 61 (61% Ba), 68 (63% Ba), 78 (86% O), 82 (92% Ba), 82 (56% Ba), 85 (86% Ba), 93 (90% Ba), 98 (53% Ba), 112 (93% Ba), 115 (76% Ba), 121 (52% Ba), 121 (50% Ba), 123 (67% Ba), 123 (51% Ba), 132 (42% Ba), 140 (75% O), 141 (35% Te), 157 (34% Te), 166 (80% Cu), 172 (99% O), 183 (60% O), 194 (40% Te), 198 (60% O), 221 (95% O), 224 (93% O), 231 (89% O), 242 (66% Cu), 246 (56% Cu), 248 (43% O), 264 (73% O), 300 (97% O), 310 (63% O), 317 (54% O), 317 (78% O), 323 (100% O), 334 (58% O), 346 (99% O), 362 (99% O), 365 (75% O), 369 (74% O), 373 (100% O), 374 (99% O), 410 (84% O), 441 (96% O), 535 (98% O), 553 (86% O), 554 (100% O), 566 (100% O), 575 (87% O), 579 (99% O), 585 (93% O), 595 (87% O), 620 (91% O), 639 (100% O), 645 (99% O), 654 (89% O). In a polar crystal these are the transverse frequencies.", "Each element's frequency in cm⁻¹, if one of its atoms moved in every primitive cell, all in step, with the other atoms held, as a root mean square over sites and directions: Ba 101, Cu 215, Te 288 and O 404. The root mean square of all the frequencies at Γ, with the three acoustic ones as zero, is 336 cm⁻¹."]}, "run_times": {"this_calculation": ["VASP, vdW-DF-cx forces in one displaced cell for Γ phonons, 66 runs (40 atoms, 72 k-points, spin-polarised): 38 to 84 min each on 16 vCPUs, summing to 60 h."]}}